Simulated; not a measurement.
{"formula": "CaZnF4", "space_group": "I4_1/a", "property": "shifts of the vibrations at Γ with pressure", "method": {"name": "harmonic modes at Γ, from force constants by perturbation theory in r²SCAN, in cells with 2% less and more volume, with the shape and atoms relaxed", "program": "The DFT code, with our own scripts for the modes and their slopes", "known_error": "In our tests on 14 insulators without moments, half of 62 measured slopes, all under 10 cm⁻¹ per GPa, were met within 0.4, and nine in ten within 1.1."}, "notes": ["A Grüneisen parameter is −d ln ν/d ln V, and a slope is that times the frequency over the bulk modulus, both at zero pressure and 0 K.", "In our tests, two codes' Grüneisen parameters differed by up to 0.15 for lines above 170 cm⁻¹, and mostly by up to 0.4 for those from 90 to 150, and none under 90 was compared. For a line near 90 cm⁻¹ that pressure softens fast, they were −5.9 and −4.4.", "Polar modes are taken at their transverse frequencies.", "The remaining notes are on the crystal's structure and ground state.", "The gap of a halide in r²SCAN is typically 25 to 35% too narrow, by our tests."], "caution": "The crystal's structure or ground state is in some doubt; see the notes after the results.", "structure": {"origin_choice": 2, "cell": {"a": 5.256, "c": 10.988}, "sites": [["Ca", "4a", 0, 0.25, 0.125], ["Zn", "4b", 0, 0.25, 0.625], ["F", "16f", 0.1795, 0.0095, 0.2857]], "relaxed_in": "r²SCAN", "starting_structure": "a measured one from the Crystallography Open Database"}, "values": {"highest_mode_slope_cm-1_per_GPa": 3.9, "highest_mode_gruneisen_parameter": 0.64, "least_gruneisen_parameter_of_modes_from_50_cm-1": -3.3, "modes": [{"frequency_cm-1": 79, "symmetry": "Bg", "allowed_in": "Raman", "gruneisen_parameter": -0.3, "slope_cm-1_per_GPa": -0.3, "kinetic_energy_and_motion": "Zn 64%, F 30%; shifts ZnF₄ groups"}, {"frequency_cm-1": 82, "symmetry": "Eu", "allowed_in": "infrared", "gruneisen_parameter": -3.3, "slope_cm-1_per_GPa": -3.5, "kinetic_energy_and_motion": "F 82%, Zn 18%; bends ZnF₄ groups"}, {"frequency_cm-1": 83, "symmetry": "Au", "allowed_in": "infrared", "gruneisen_parameter": -2.3, "slope_cm-1_per_GPa": -2.5, "kinetic_energy_and_motion": "F 58%, Zn 38%; bends ZnF₄ groups"}, {"frequency_cm-1": 128, "symmetry": "Eg", "allowed_in": "Raman", "gruneisen_parameter": 1.4, "slope_cm-1_per_GPa": 2.4, "kinetic_energy_and_motion": "Zn 62%, F 31%; shifts ZnF₄ groups"}, {"frequency_cm-1": 137, "symmetry": "Ag", "allowed_in": "Raman", "gruneisen_parameter": 0.9, "slope_cm-1_per_GPa": 1.6, "kinetic_energy_and_motion": "F 100%; turns ZnF₄ groups"}, {"frequency_cm-1": 183, "symmetry": "Bu", "allowed_in": "neither Raman nor infrared", "gruneisen_parameter": 0.24, "slope_cm-1_per_GPa": 0.6, "kinetic_energy_and_motion": "F 100%; turns ZnF₄ groups"}, {"frequency_cm-1": 188, "symmetry": "Eg", "allowed_in": "Raman", "gruneisen_parameter": 1.23, "slope_cm-1_per_GPa": 3.0, "kinetic_energy_and_motion": "F 59%, Ca 31%"}, {"frequency_cm-1": 202, "symmetry": "Bg", "allowed_in": "Raman", "gruneisen_parameter": 0.54, "slope_cm-1_per_GPa": 1.4, "kinetic_energy_and_motion": "F 78%; bends ZnF₄ groups"}, {"frequency_cm-1": 206, "symmetry": "Ag", "allowed_in": "Raman", "gruneisen_parameter": 2.02, "slope_cm-1_per_GPa": 5.3, "kinetic_energy_and_motion": "F 100%; bends ZnF₄ groups"}, {"frequency_cm-1": 209, "symmetry": "Au", "allowed_in": "infrared", "gruneisen_parameter": 0.75, "slope_cm-1_per_GPa": 2.0, "kinetic_energy_and_motion": "Ca 54%, F 35%"}, {"frequency_cm-1": 223, "symmetry": "Eu", "allowed_in": "infrared", "gruneisen_parameter": 1.07, "slope_cm-1_per_GPa": 3.0, "kinetic_energy_and_motion": "F 46%, Ca 31%, Zn 22%"}, {"frequency_cm-1": 246, "symmetry": "Eg", "allowed_in": "Raman", "gruneisen_parameter": 1.44, "slope_cm-1_per_GPa": 4.5, "kinetic_energy_and_motion": "F 47%, Ca 42%"}, {"frequency_cm-1": 274, "symmetry": "Bg", "allowed_in": "Raman", "gruneisen_parameter": 2.32, "slope_cm-1_per_GPa": 8.2, "kinetic_energy_and_motion": "Ca 54%, F 43%"}, {"frequency_cm-1": 282, "symmetry": "Eu", "allowed_in": "infrared", "gruneisen_parameter": 2.23, "slope_cm-1_per_GPa": 8.1, "kinetic_energy_and_motion": "F 53%, Ca 46%"}, {"frequency_cm-1": 304, "symmetry": "Eg", "allowed_in": "Raman", "gruneisen_parameter": 2.26, "slope_cm-1_per_GPa": 8.8, "kinetic_energy_and_motion": "F 77%, Ca 19%"}, {"frequency_cm-1": 305, "symmetry": "Au", "allowed_in": "infrared", "gruneisen_parameter": 2.08, "slope_cm-1_per_GPa": 8.2, "kinetic_energy_and_motion": "F 74%, Ca 19%; bends ZnF₄ groups"}, {"frequency_cm-1": 320, "symmetry": "Bg", "allowed_in": "Raman", "gruneisen_parameter": 1.42, "slope_cm-1_per_GPa": 5.8, "kinetic_energy_and_motion": "F 63%, Ca 30%; bends ZnF₄ groups"}, {"frequency_cm-1": 360, "symmetry": "Bu", "allowed_in": "neither Raman nor infrared", "gruneisen_parameter": 1.61, "slope_cm-1_per_GPa": 7.5, "kinetic_energy_and_motion": "F 100%; bends ZnF₄ groups"}, {"frequency_cm-1": 404, "symmetry": "Au", "allowed_in": "infrared", "gruneisen_parameter": 1.36, "slope_cm-1_per_GPa": 7.0, "kinetic_energy_and_motion": "F 91%; stretches Zn–F antisymmetrically"}, {"frequency_cm-1": 418, "symmetry": "Eu", "allowed_in": "infrared", "gruneisen_parameter": 0.82, "slope_cm-1_per_GPa": 4.4, "kinetic_energy_and_motion": "F 77%, Zn 23%; stretches Zn–F antisymmetrically"}, {"frequency_cm-1": 433, "symmetry": "Bg", "allowed_in": "Raman", "gruneisen_parameter": 0.99, "slope_cm-1_per_GPa": 5.5, "kinetic_energy_and_motion": "F 86%; stretches Zn–F antisymmetrically"}, {"frequency_cm-1": 459, "symmetry": "Eg", "allowed_in": "Raman", "gruneisen_parameter": 0.91, "slope_cm-1_per_GPa": 5.3, "kinetic_energy_and_motion": "F 85%; stretches Zn–F antisymmetrically"}, {"frequency_cm-1": 468, "symmetry": "Bu", "allowed_in": "neither Raman nor infrared", "gruneisen_parameter": 0.81, "slope_cm-1_per_GPa": 4.9, "kinetic_energy_and_motion": "F 100%; stretches Zn–F symmetrically"}, {"frequency_cm-1": 481, "symmetry": "Ag", "allowed_in": "Raman", "gruneisen_parameter": 0.64, "slope_cm-1_per_GPa": 3.9, "kinetic_energy_and_motion": "F 100%; stretches Zn–F symmetrically"}], "bulk_modulus_GPa": 78, "percent_change_of_axes_for_1_percent_of_volume": {"a": 0.3, "c": 0.4}}, "ground_state": {"method": "r²SCAN", "program": "dft", "energy_above_hull_meV_per_atom": 13, "magnetic_order": "none"}, "notes_on_the_results": {"notes": ["A separate calculation of its harmonic spectrum, by frozen waves, found no imaginary mode at its own wavevectors.", "The remaining notes are on the crystal's structure and ground state.", "Learned potentials relaxed some other structures of this formula and put them higher, and DFT didn't calculate them, so one may still be lower."]}, "run_times": {"this_property": ["r²SCAN relaxation in a fixed cell, 5 runs (12 atoms, 245 k-points): from 5 s (1 step) to 10 s (4 steps) on 16 vCPUs (AMD EPYC), summing to 34 s.", "r²SCAN DFPT Γ-point phonons with their ground state, 3 runs (12 atoms, 75 k-points): 12 to 20 s each on 16 vCPUs (AMD EPYC), summing to 45 s.", "Together these used 21 vCPU-minutes."]}}